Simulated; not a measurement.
{"formula": "VCoNi2", "space_group": "P4/mmm", "property": "relaxed structure and formation energy", "method": {"name": "r²SCAN", "program": "dft", "known_error": "On magnetic metals in our tests, it missed measured formation enthalpies by 0.08 eV per atom and volumes by 2% on average. Its competing phases and elements may have used any of our builds. Put on one zero, their energies agreed within 0.13 meV per atom in nine of ten, but about one magnetic run in fifty ended in another state."}, "notes": ["A learned potential took the relaxation's first steps, and DFT finished it. No distortion of lower symmetry was looked for, except any that an order of spins or orbitals brings, so the crystal may be unstable against one.", "The hull is built from a list of measured and predicted phases of these elements, in the same method. Most of those were relaxed by a learned potential and then loosely by DFT, which in a few left the potential's cell as it was.", "In our tests the cohesive energies of 22 transition metals missed by 0.4 eV per atom on average, and a compound carries its elements' errors in proportion.", "The states at the Fermi level are averaged over about 0.1 eV.", "The formation energy is relative to bcc V, ferromagnetic fcc Co (lower in r²SCAN than its usual form) and ferromagnetic fcc Ni.", "r²SCAN puts the magnetic metals Cr, Fe and Co too low in energy beside many of their compounds, so one that has been made can seem unstable, most of all where that element is among its competing phases. In our tests, the formation energies of CoSb, Co₂P, Zr₂Co, HfCo₂, FeGe, FeSi and Cr₃Si lay about 0.1 to 0.2 eV per atom above measured ones, but those of Pt's alloys with Cr or Fe (CrPt₃, FePt, FePt₃ and Fe₃Pt) lay about as far below.", "r²SCAN can give a metal moments that are too large, or that the real one lacks, and can choose the wrong order."], "caution": "Some of these results are doubtful; see the notes after them.", "values": {"formation_energy_eV_per_atom": -0.126, "energy_above_hull_meV_per_atom": 49, "cohesive_energy_eV_per_atom": 4.8, "band_gap_eV": 0.0, "states_at_fermi_level_per_eV_per_atom": 0.6, "unenhanced_sommerfeld_coefficient_mJ_per_K2_per_mol_of_atoms": 1.4, "density_g_per_cm3": 8.68, "volume_Å3_per_atom": 10.87, "magnetic_order": "ferrimagnetic", "kind_of_order_is_decided_in_this_method": false, "net_moment_μB_per_formula_unit": 0.11, "dimensions_of_bonding": 3, "is_polar": false, "nearest_neighbours_Å": {"Ni–Ni": 2.46, "V–Co": 2.46}, "neighbours": {"V": "4 Co at 2.46 Å and 8 Ni at 2.50 Å [cuboctahedron]", "Co": "4 V at 2.46 Å and 8 Ni at 2.50 Å [cuboctahedron]", "Ni": "4 Ni at 2.46 Å, 4 V at 2.50 Å and 4 Co at 2.50 Å [cuboctahedron]"}, "shortest_distances_of_other_pairs_Å": {"V–V": 3.48, "Co–Co": 3.48}, "lowest_mixture_of_other_formulas": [{"formula": "VNi3", "space_group": "I4/mmm", "share_of_atoms": 0.667, "formation_energy_eV_per_atom": -0.223, "structure_is_from": "the Materials Project"}, {"formula": "VCo", "space_group": "Pm-3m", "share_of_atoms": 0.167, "formation_energy_eV_per_atom": -0.155, "structure_is_from": "the Materials Project"}, {"formula": "Co", "share_of_atoms": 0.167}], "energy_above_that_mixture_meV_per_atom": 49}, "structure": {"cell": {"a": 3.478, "c": 3.596}, "sites": [["V", "1a", 0, 0, 0], ["Co", "1c", 0.5, 0.5, 0], ["Ni", "2e", 0, 0.5, 0.5]], "relaxed_in": "r²SCAN", "before_relaxation": {"source": "a calculated one from the Alexandria database", "space_group": "P4/mmm", "cell": {"a": 3.486, "c": 3.654}, "sites": [["V", "1a", 0, 0, 0], ["Co", "1c", 0.5, 0.5, 0], ["Ni", "2e", 0, 0.5, 0.5]]}}, "notes_on_the_results": {"notes": ["Another order lies about as low in the rougher runs, and the net moment is small, so the kind of order isn't decided.", "Another structure of this formula, one built by analogy with a form of TaCoNi₂, in space group Amm2, lies 25 meV per atom below the crystal. That structure has a formation energy of −0.151 eV per atom and 10.9 Å³ per atom, and is listed with 8 atoms in its primitive cell. On its own mesh of k-points, that structure's gap is zero in r²SCAN."]}, "run_times": {"relaxation_and_ground_state": ["The learned potential PET-OMat, first guess at the structure, which DFT may not use (4 atoms): 8 s on 4 vCPUs (Intel Xeon).", "r²SCAN single point (4 atoms, 200 k-points, spin-polarised): 24 s on 4 vCPUs (Intel Xeon).", "r²SCAN relaxation (4 atoms, 810 k-points, spin-polarised, 6 steps): 26 s on 4 vCPUs (Intel Xeon).", "r²SCAN relaxation, 3 runs (spin-polarised): from 21 s (8 atoms, 432 k-points, 6 steps) to 50 s (8 atoms, 2,352 k-points, 5 steps) on 16 vCPUs (Intel Xeon), summing to 1.9 min.", "r²SCAN single point, 13 runs: from 8 s (4 atoms, 972 k-points, light settings) to 78 s (8 atoms, 10×10×10 k-mesh, spin-polarised) on 4 vCPUs (Intel Xeon), summing to 7.2 min.", "r²SCAN single point, 2 runs (spin-polarised): 6 s (16 atoms, 256 k-points, light settings) and 24 s (8 atoms, 2,352 k-points) on 16 vCPUs.", "r²SCAN relaxation (8 atoms, 432 k-points, spin-polarised, 6 steps): 76 s on 16 vCPUs (Intel Xeon).", "r²SCAN single point with band energies (4 atoms, 4,704 k-points, bands at 418 k-points, spin-polarised): 8 s on 16 vCPUs (AMD EPYC).", "Together these used 93 vCPU-minutes."]}}